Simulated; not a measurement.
{"formula": "Ta6MoMn5", "space_group": "Cmmm", "property": "orbital make-up of the electronic states", "method": {"name": "r²SCAN, with Löwdin's projections of the states", "program": "our DFT code", "known_error": "In our tests on 61 crystals, our DFT code and VASP agreed within 0.05 eV on a centre and 1 point on a share nine times in ten, but another choice of orbitals often changes a share by 10 to 60% of itself, and typically moves a centre by 0.1 eV, or by 0.3 for an early metal's d and 0.7 for a metal's p."}, "notes": ["Our DFT code projects the states on free atoms' orbitals, made orthogonal by Löwdin's method, and our own script averages over energy, so counts and shares are approximate.", "A shell's centre is the mean energy of the middle 80% of its filled states, over all its element's atoms, and its marks are the means around their 10% and 90% points. Its count includes its share of the bonds, so a formally empty shell has one too.", "Energies are from the Fermi level, and states are counted down to −12 eV, or −17 for Ta 5d and Mo 4d. A shell may have gaps between its marks, so its centre is a mean and needn't be a level. Weight in a distant band can pull a mark far out, and the centre too.", "Densities of states are of both spins, and are converged to about 5%, except beside narrow peaks and in dips. Those at the Fermi level are averaged over about 0.1 eV, so beside a steep edge they take in its tail.", "The rest of the states lies in shells that aren't named, such as most elements' outer s, or in no orbital, as between the atoms. Most metals' empty p shells aren't projected on, so their neighbours' counts and shares take in part of that weight.", "These states are calculated without spin–orbit coupling, which would split Ta 5d."], "values": {"filled_shells": {"Ta 5d": {"electrons_per_atom": 4.0, "centre_eV": -2.54, "lower_mark_eV": -4.4, "upper_mark_eV": -1.0}, "Mo 4d": {"electrons_per_atom": 5.5, "centre_eV": -2.29, "lower_mark_eV": -4.3, "upper_mark_eV": -0.6}, "Mn 3d": {"electrons_per_atom": 6.0, "centre_eV": -1.65, "lower_mark_eV": -3.4, "upper_mark_eV": -0.5}}, "states_at_the_fermi_level_per_eV_per_atom": 0.45, "mean_states_per_eV_per_atom_in_ranges_from_the_fermi_level": {"−1.5 to 0 eV": 1.36, "−0.3 to 0 eV": 0.72, "0 to 0.3 eV": 0.25, "0 to 1.5 eV": 0.63}, "shares_at_the_fermi_level_percent": {"Mn 3d": 55, "Ta 5d": 17, "Mo 4d": 12, "the rest": 17}, "states_at_the_fermi_level_per_eV_per_atom_of_its_element": {"Ta 5d": 0.15, "Mo 4d": 0.63, "Mn 3d": 0.6}}, "structure": {"cell": {"a": 4.349, "b": 13.057, "c": 6.154}, "sites": [["Ta", "4k", 0, 0, 0.2549], ["Ta", "8n", 0, 0.3311, 0.2516], ["Mo", "2b", 0.5, 0, 0], ["Mn", "2c", 0.5, 0, 0.5], ["Mn", "4i", 0, 0.1689, 0], ["Mn", "4j", 0, 0.1673, 0.5]], "relaxed_in": "r²SCAN", "starting_structure": "a calculated one from the Alexandria database"}, "ground_state": {"method": "r²SCAN", "program": "our DFT code", "energy_above_hull_meV_per_atom": 36, "magnetic_order": "none"}, "notes_on_the_results": {"notes": ["Within 1.5 eV of the Fermi level the density of states, per eV and atom and averaged over about 0.1 eV, is highest (2.29) at −1.10 eV. It stays above half of that from −2.43 to −0.68 eV, which reaches beyond those 1.5 eV. Within 1.5 eV of the Fermi level it is lowest (0.20) at +0.25 eV."]}, "run_times": {"this_property": ["Our DFT code, r²SCAN single point with density of states (12 atoms, 486 k-points, 2,816-point k-mesh for the density of states): 44 s on 16 vCPUs (AMD EPYC)."]}}